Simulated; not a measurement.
{"film": "amorphous In–Ga–Zn oxide (In:Ga:Zn = 2:1:1)", "defect": "two H in an oxygen vacancy", "method": "Plane-wave PAW DFT in VASP 6.6.1, with the potentials In_d, Ga_d_GW, Zn, O and H, at 450 eV, in a periodic amorphous cell of about 72 metal atoms, made self-consistent at the one k-point (¼, ¼, ¼). Each run begins with a rough one in PBEsol, which in a charged cell gives a BRMIX warning, as it starts from neutral atoms. Every run is a single point at a structure that r²SCAN relaxed in our DFT code, in a cell that a learned potential had quenched. A defect's structure is a minimum from a search about one site. It needn't be the lowest there, nor its charge the stable one. The cell has one defect for about 100 O, and a uniform background cancels any charge. Its O are matched to the perfect film's by the least movement, which also names any vacant site, and a distance from the defect is from the nearest of that site and its H. r²SCAN and LAK are meta-GGAs, and HSE06 is a screened hybrid. A quadrupole coupling, as NMR sees it, is C_Q = eQV_zz/h, where V_zz is the largest principal value in size of the electric field gradient at the nucleus, with the atoms at rest and no spin. η is that tensor's asymmetry, from 0 to 1, and near 1 the sign of C_Q means little. Q is 2.85783 for ²H, −25.58 for ¹⁷O, 772 for ¹¹⁵In, 107 for ⁷¹Ga and 122 for ⁶⁷Zn, in mb (Pyykkö, Mol. Phys. 116, 1328, 2018), the last good to 8%. The cores are frozen, so their polarisation is left out. The atoms described are any H, any hydroxyl's O, the nearest metal to any H on metal and, where electrons are trapped, the nearby metal or pair of metals whose spheres gain most s electrons in r²SCAN. Beside an H, those must also match the metals that hold the electrons in our DFT code. If that leaves no O or no metal, the most changed one is added, which is that within 4 Å whose 1s level the defect moves most, up or down. In, Ga and Zn count as bonded to O within 2.65, 2.35 and 2.5 Å, and to H within 2.45, 2.2 and 2.25, and H to O within 1.3.", "film's_making": "The film is modelled by 8 cubic, periodic and stoichiometric cells of 171 atoms, with no surface and no hydrogen of their own. A learned potential cooled each from a melt, at 10 K/ps from 1,900 to 700 K, at no pressure. r²SCAN relaxed the cells to zero pressure, though a cube keeps a shear stress of about 1 GPa, and aged them: it put a vacancy (neutral, and +2) or a proton at each O, or a hydride beside each metal atom, relaxed, undid that and relaxed again, and kept any form that was over 0.04 eV lower with no O–O or metal–metal bond. A wider search can still find lower ones. A sputtered or ALD film isn't made so, and its structure may differ.", "known_errors": "Against PySCF's r²SCAN with all electrons in 11 small molecules, the gradients at In, Ga and Zn were on average 10 to 12% too small with the usual potentials, and 2 to 4% with semicore ones, which free the next s and p shells. With either they were about 4% too small at O, and 3% too large at H. In four cells of amorphous InGaZnO₄, semicore potentials raised In's by 10%, Ga's by 9% and Zn's by 4%. No value here is corrected for that. In five defects' cells with the usual potentials, a cutoff of 600 eV or four k-points moved an element's in r²SCAN by under 1% on average. No larger cell was tried, and no second code has repeated a film.", "lab_check": "Against seven measured couplings of Zn, Ga and O in crystalline oxides and hydroxides, r²SCAN's median miss was 20%, which misses our bar of 15%, LAK's 20% and HSE06's 18%. r²SCAN's were 20 to 26% too small at three Ga, 43% at the one Zn, and up to 17% too large at three O. With semicore potentials, which we tried afterwards, its median miss was 18%. We found none at In or H, or in a film.", "series": "Quadrupole couplings: pairs of H in oxygen vacancies in amorphous In–Ga–Zn oxide (In:Ga:Zn = 2:1:1)", "cell": {"name": "cell 1, site 106", "atoms_with_no_defect": "In36 Ga18 Zn18 O99", "side_Å": 13.07, "film's_density_g/cm³": 6.1}, "charge": "+2", "hydrogen_is": "one H on metal and a hydroxyl", "metals_about_the_vacant_site_in_the_perfect_film": "In4", "atoms_within_4_Å_of_the_defect_or_described_below,_by_their_numbers_in_this_cell,_xyz_in_Å": "the vacant site: 0.12 -0.16 -0.28; H 170: 0.00 0.00 0.00; H 171: 3.36 0.72 0.75; O 167: 3.96 0.58 0.00; In 29: 0.42 1.82 -0.23; In 5: -2.07 -0.90 -0.12; O 130: 2.22 2.64 0.40; O 112: 2.58 1.05 2.86; Ga 39: 3.43 2.19 -1.04; In 23: 1.12 -1.93 1.04; O 86: 3.15 -1.66 1.22; Ga 41: 3.84 -1.28 -0.56; O 93: 1.99 -1.73 -1.08; In 19: 3.82 -0.64 2.89; In 7: 1.38 -0.56 -2.63; O 151: -1.02 -2.14 1.37; Zn 57: 6.04 1.47 0.73; O 107: 5.62 0.44 2.59; O 111: -1.39 -2.37 -1.47; O 157: 1.87 1.44 -2.03; In 17: 2.59 3.02 2.43; O 97: -0.57 2.48 1.49; O 132: 5.06 3.02 -0.07; O 102: -2.56 0.36 -1.80; O 83: -0.79 2.61 -1.67; O 104: -0.47 -0.52 -3.57; O 115: 0.69 -1.10 3.18; O 127: 4.36 -0.83 -2.33; In 30: -1.31 1.37 -3.21; Zn 65: -1.24 -1.35 3.19; O 110: -3.64 0.26 0.74; O 125: 5.47 -2.23 -0.25; O 105: 4.79 2.09 -2.48; O 143: 4.54 3.72 2.88; O 152: -6.07 0.34 -0.56; Ga 46: -1.43 1.99 3.04; O 161: 1.08 -3.93 0.30; Zn 56: -1.92 -1.84 -3.27", "nuclei": [{"nucleus": "²H of atom 170", "is": "an H on metal", "neighbours_(and_how_many_O_each_metal_has)": "In at 1.88 Å (4 O), In at 2.26 Å (5 O); nearest O at 2.74 and 2.85 Å", "C_Q_MHz": {"r²SCAN": 0.04, "LAK": 0.042, "HSE06": 0.041}, "η": {"r²SCAN": 0.36, "LAK": 0.35, "HSE06": 0.38}}, {"nucleus": "²H of atom 171", "is": "a hydroxyl's H", "neighbours_(and_how_many_O_each_metal_has)": "nearest O at 0.973 and 2.26 Å; its O has Ga at 1.95 Å (5 O), Ga at 1.99 Å (6 O), Zn at 2.38 Å (5 O)", "C_Q_MHz": {"r²SCAN": 0.271, "LAK": 0.271, "HSE06": 0.273}, "η": {"r²SCAN": 0.05, "LAK": 0.05, "HSE06": 0.04}}, {"nucleus": "¹⁷O of atom 167", "is": "a hydroxyl's O", "neighbours_(and_how_many_O_each_metal_has)": "Ga at 1.95 Å (5 O), Ga at 1.99 Å (6 O), Zn at 2.38 Å (5 O); H at 0.973 Å", "from_the_defect_Å": 0.97, "in_the_perfect_film": "Ga at 1.85 Å (5 O), Ga at 1.87 Å (6 O), Zn at 2.06 Å (5 O)", "moved_from_there_Å": 0.23, "in_the_perfect_film_in_r²SCAN": {"C_Q_MHz": 4.46, "η": 0.36}, "C_Q_MHz": {"r²SCAN": -6.04, "LAK": -6.35, "HSE06": -6.03}, "η": {"r²SCAN": 0.54, "LAK": 0.47, "HSE06": 0.57}}, {"nucleus": "¹¹⁵In of atom 29", "is": "the nearest metal to an H on metal", "neighbours": "O at 2.04, 2.08, 2.10 and 2.34 Å; H at 1.88 Å; nearest metal Ga at 3.14 Å", "from_the_defect_Å": 1.88, "in_the_perfect_film": "O at 2.06, 2.07, 2.10, 2.10 and 2.31 Å; nearest metal Ga at 3.11 Å", "moved_from_there_Å": 0.11, "in_the_perfect_film_in_r²SCAN": {"C_Q_MHz": -161, "η": 0.3}, "C_Q_MHz": {"r²SCAN": -143, "LAK": -142, "HSE06": -152}, "η": {"r²SCAN": 0.56, "LAK": 0.56, "HSE06": 0.56}}], "other_atoms_within_4_Å": {"columns": "the atom (and its neighbours), its distance from the defect in Å, C_Q in MHz in the perfect film in r²SCAN, the same here in r²SCAN, LAK and HSE06, and η here in r²SCAN", "rows": ["In 5 (5 O and 1 H, was 6 O) 2.26 -175 301 301 320 0.59", "O 130 (In2Ga) 2.26 4.89 4.85 4.54 5.07 0.38", "O 112 (In3) 2.27 5.08 4.80 4.35 5.12 0.46", "Ga 39 (6 O) 2.32 8.1 -10.2 -10.5 -10.6 0.51", "In 23 (5 O, was 6 O) 2.43 224 352 347 371 0.73", "O 86 (In2Ga) 2.44 4.16 4.25 3.84 4.46 0.26", "Ga 41 (5 O) 2.44 7.2 18.1 18.4 18.8 0.67", "O 93 (In3Ga) 2.57 3.66 -2.34 -2.21 -2.46 0.56", "In 19 (5 O) 2.58 -118 76 75 79 0.73", "In 7 (4 O, was 5 O) 2.70 -232 -253 -251 -267 0.37", "O 151 (In3Zn) 2.74 2.44 2.91 2.84 3.03 0.67", "Zn 57 (5 O) 2.78 -8.5 13.6 14.1 14.0 0.26", "O 107 (In2GaZn) 2.93 2.18 -2.46 -2.37 -2.58 0.86", "O 111 (InGaZn) 2.93 2.20 2.29 2.10 2.43 0.62", "O 157 (In3Ga) 2.95 2.78 2.75 2.60 2.89 0.83", "In 17 (5 O) 2.95 -156 173 171 180 0.88", "O 97 (In2Ga) 2.95 6.00 5.85 5.44 6.11 0.54", "O 132 (InGaZn2) 2.97 2.88 2.99 2.82 3.15 0.71", "O 102 (In3) 3.12 4.55 4.83 4.42 5.10 0.36", "O 83 (In2Zn) 3.20 4.77 5.11 4.70 5.36 0.36", "O 104 (In2Zn) 3.37 -2.66 3.47 -3.36 3.62 0.99", "O 115 (In3Zn) 3.44 -3.45 -3.80 -3.69 -3.95 0.43", "O 127 (InGaZn) 3.59 4.60 5.56 5.26 5.72 0.47", "In 30 (5 O) 3.60 172 177 174 186 0.63", "Zn 65 (4 O) 3.68 -12.9 -15.0 -15.3 -15.5 0.83", "O 110 (In2Zn2) 3.72 -3.09 -2.78 -2.58 -2.90 0.42", "O 125 (InGa2) 3.76 4.03 3.94 3.72 4.10 0.23", "O 105 (In2GaZn) 3.79 2.69 2.77 2.58 2.96 0.69", "O 143 (In3Zn) 3.86 -1.97 -2.06 -1.98 -2.22 0.66", "O 152 (In2Zn2) 3.89 1.48 1.92 1.86 1.86 0.38", "Ga 46 (4 O) 3.91 21.1 21.3 21.2 21.9 0.06", "O 161 (In3) 3.93 -5.16 -5.16 -4.77 -5.45 0.81", "Zn 56 (4 O) 3.99 17.2 18.0 18.3 18.3 0.66"]}, "run_times": ["r²SCAN ground state, with core levels and field gradients, in VASP, 2 runs (171 to 172 atoms): 657 to 665 s each on 16 vCPUs (AMD EPYC).", "LAK ground state, with core levels and field gradients, in VASP (172 atoms): 838 s on 16 vCPUs (Intel Xeon).", "HSE06 ground state, with core levels and field gradients, in VASP (172 atoms): 4,462 s on 16 vCPUs (Intel Xeon)."]}